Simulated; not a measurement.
{"material": "amorphous Ta₀.₇La₀.₃O₁.₆N₀.₄ on 4H-SiC", "family": "amorphous insulators on GaN and silicon carbide", "design": {"channel": "4H-SiC", "host": "Ta", "guest": "La", "share": 0.3, "nitrogen": 0.2}, "what": "one cell of amorphous Ta₀.₇La₀.₃O₁.₆N₀.₄", "formula": "La10Ta23N13O53", "method": "Quenched from the melt with the learned potential PET-MAD, which also gave the vibrations, and relaxed with its cell in r²SCAN (our DFT code). The gap with vibrations is from one snapshot, so its difference from the gap at rest is noisy. A gap is at Γ. It passes over one filled level for every 20 anions, and up to as many empty ones that are spread over fewer than ten atoms. The optical permittivity is from r²SCAN in VASP.", "check_against_measurements": {"summary": "Barriers for holes were compared with 18 photoemission values from three groups, mostly of simple oxides on GaN. A change of insulator within one group's values was 0.63 eV off, against 1.03 eV for predicting no change, but among the metal oxides alone it was hardly better than predicting no change. Barriers for electrons failed the same check (1.6 eV off, no better than no change), and oxynitrides, the interface's own dipole and the other properties are unchecked.", "properties": {"barrier for holes": {"bar": "missed, with an error in a change of 0.63 eV, where 0.5 was allowed and predicting no change gives 1.03", "least_change_taken_as_resolved": "0.65 eV"}}, "failed": {"barrier for electrons": "an error in a change of 1.63 eV, against a bar of 0.50 and 1.60 for predicting no change"}}, "known_limit": "Against 12 measured cases on GaN and SiC, ten of this method's conduction edges were within about 0.8 eV, as often high as low. MgO's was about 3 eV too low, and that of an oxide of Al and Ti 1.5 eV too high. So a change in the barrier for electrons between insulators was no better than predicting none.", "caveats": ["By our own rule, a cell is partly crystallised if its cations' strongest Bragg peak is over half a perfect crystal's. Glassy ones have 0.15 to 0.4 of it, and some lie between.", "The hybrid's gaps of these glasses can miss those of real films by about 2 eV either way. Silica's is 9.9 eV against a measured 8.9 (Afanas'ev and Stesmans, 2000), and MgO's barriers on GaN are 2.3 eV for holes and 0.1 for electrons, against a measured 1.2 and 2.8 (Supardan and colleagues, 2019)."], "quench_ps": 14.4, "partly_crystallised": false, "density_g_cm3": 7.142, "optical_permittivity_zz": 4.601, "gap_ev": {"r2scan": 3.228, "hse06": 4.067, "dielectric_dependent_pbe0": 4.561, "dielectric_dependent_pbe0_with_vibrations": 4.239}, "cations": {"La": {"anions_around": 7.3, "median_bond_angstrom": 2.532}, "Ta": {"anions_around": 5.348, "median_bond_angstrom": 1.978}}, "largest_force_left_ev_angstrom": 0.049, "structure_from_learned_potential": {"lattice_angstrom": [[11.512, 0.0, 0.0], [0.0, 11.512, 0.0], [0.0, 0.0, 11.512]], "sites_fractional": [["O", 0.2606, 0.4021, 0.8975], ["O", 0.0696, 0.7221, 0.5356], ["O", 0.9047, 0.1567, 0.0109], ["La", 0.5837, 0.1761, 0.4508], ["La", 0.2542, 0.1483, 0.4757], ["O", 0.8145, 0.2451, 0.7359], ["Ta", 0.8015, 0.4345, 0.4147], ["La", 0.9971, 0.2565, 0.6404], ["O", 0.5292, 0.9278, 0.8949], ["O", 0.2702, 0.5483, 0.4896], ["Ta", 0.9735, 0.0398, 0.3769], ["N", 0.1044, 0.4587, 0.7041], ["O", 0.7826, 0.5973, 0.3699], ["La", 0.9709, 0.6623, 0.6977], ["O", 0.811, 0.3627, 0.0611], ["O", 0.2234, 0.352, 0.1897], ["O", 0.6838, 0.0072, 0.3789], ["Ta", 0.4422, 0.6506, 0.1561], ["O", 0.5533, 0.7541, 0.7265], ["O", 0.3563, 0.7325, 0.8358], ["Ta", 0.1534, 0.0005, 0.7398], ["Ta", 0.6332, 0.6773, 0.3212], ["O", 0.4111, 0.7867, 0.0526], ["N", 0.7822, 0.4423, 0.8448], ["O", 0.7102, 0.8052, 0.2449], ["N", 0.5334, 0.612, 0.4694], ["N", 0.6162, 0.2888, 0.6536], ["O", 0.5129, 0.1169, 0.7784], ["Ta", 0.1759, 0.5243, 0.1825], ["O", 0.1762, 0.1492, 0.6679], ["Ta", 0.7301, 0.9745, 0.2259], ["O", 0.2212, 0.7497, 0.3541], ["La", 0.1696, 0.8125, 0.973], ["O", 0.355, 0.3138, 0.6193], ["La", 0.0033, 0.2823, 0.1751], ["Ta", 0.1882, 0.8198, 0.4944], ["Ta", 0.6203, 0.6653, 0.6073], ["O", 0.4319, 0.0702, 0.521], ["O", 0.5007, 0.3262, 0.1138], ["Ta", 0.7928, 0.7567, 0.0128], ["O", 0.9987, 0.3112, 0.865], ["N", 0.4724, 0.7466, 0.294], ["Ta", 0.6711, 0.1386, 0.7407], ["Ta", 0.7417, 0.4165, 0.6892], ["Ta", 0.4818, 0.372, 0.7132], ["Ta", 0.377, 0.6569, 0.4077], ["O", 0.8041, 0.9117, 0.0682], ["O", 0.6724, 0.7912, 0.504], ["O", 0.0781, 0.451, 0.0532], ["O", 0.0671, 0.1696, 0.3607], ["O", 0.4222, 0.5667, 0.994], ["N", 0.667, 0.033, 0.6113], ["N", 0.8636, 0.4116, 0.5685], ["N", 0.1576, 0.609, 0.8805], ["O", 0.5835, 0.5067, 0.6895], ["O", 0.8794, 0.7664, 0.8734], ["Ta", 0.5054, 0.7753, 0.9134], ["La", 0.4543, 0.946, 0.6673], ["O", 0.2432, 0.9415, 0.6126], ["O", 0.4052, 0.241, 0.3499], ["Ta", 0.9009, 0.9313, 0.796], ["O", 0.6199, 0.0551, 0.1484], ["N", 0.3351, 0.5618, 0.2492], ["N", 0.5945, 0.5836, 0.19], ["O", 0.0114, 0.9499, 0.9354], ["O", 0.0356, 0.8725, 0.1517], ["O", 0.681, 0.2138, 0.9139], ["O", 0.1176, 0.9546, 0.4236], ["O", 0.3604, 0.5122, 0.712], ["O", 0.1536, 0.328, 0.5058], ["O", 0.8891, 0.8808, 0.3962], ["O", 0.3506, 0.7722, 0.5313], ["O", 0.7684, 0.0166, 0.8264], ["O", 0.8698, 0.6604, 0.1109], ["O", 0.1543, 0.6708, 0.1198], ["O", 0.8876, 0.3461, 0.3179], ["O", 0.66, 0.3644, 0.415], ["La", 0.9812, 0.7229, 0.2737], ["Ta", 0.8347, 0.2838, 0.923], ["O", 0.0659, 0.5314, 0.293], ["N", 0.8599, 0.8567, 0.6507], ["O", 0.7676, 0.6051, 0.6444], ["N", 0.6433, 0.6975, 0.9695], ["Ta", 0.1072, 0.4389, 0.8843], ["O", 0.0993, 0.1052, 0.1259], ["Ta", 0.3182, 0.571, 0.8615], ["Ta", 0.9768, 0.0164, 0.0864], ["Ta", 0.2304, 0.4344, 0.5972], ["La", 0.5077, 0.1245, 0.9884], ["N", 0.88, 0.0621, 0.2338], ["O", 0.3543, 0.1405, 0.1228], ["O", 0.2565, 0.9841, 0.859], ["O", 0.0769, 0.8457, 0.7555], ["La", 0.6286, 0.4603, 0.0078], ["O", 0.9892, 0.0598, 0.7378], ["O", 0.8853, 0.0802, 0.5063], ["Ta", 0.3711, 0.2777, 0.1961], ["Ta", 0.7777, 0.9268, 0.5271], ["O", 0.4907, 0.3552, 0.8683]]}, "structure_after_r2scan": {"lattice_angstrom": [[11.394, -0.038, -0.418], [-0.038, 11.532, 0.144], [-0.418, 0.144, 11.662]], "sites_fractional": [["O", 0.2566, 0.4152, 0.9252], ["O", 0.083, 0.7274, 0.5486], ["O", 0.8991, 0.1487, 0.0163], ["La", 0.5814, 0.1722, 0.4376], ["La", 0.2522, 0.1589, 0.46], ["O", 0.8156, 0.2477, 0.7401], ["Ta", 0.7968, 0.4355, 0.4134], ["La", 0.9926, 0.249, 0.6357], ["O", 0.5357, 0.9173, 0.885], ["O", 0.2696, 0.5532, 0.4967], ["Ta", 0.9761, 0.0251, 0.3671], ["N", 0.1047, 0.4324, 0.7075], ["O", 0.78, 0.6005, 0.3733], ["La", 0.9783, 0.6741, 0.7049], ["O", 0.8092, 0.3535, 0.0627], ["O", 0.2117, 0.3531, 0.1869], ["O", 0.6789, 0.0045, 0.3748], ["Ta", 0.4213, 0.649, 0.1504], ["O", 0.5415, 0.7328, 0.7346], ["O", 0.3402, 0.7355, 0.8355], ["Ta", 0.1735, 0.0055, 0.7402], ["Ta", 0.621, 0.6763, 0.3144], ["O", 0.4197, 0.7911, 0.043], ["N", 0.7824, 0.4391, 0.8471], ["O", 0.7068, 0.8044, 0.2526], ["N", 0.5383, 0.6126, 0.4625], ["N", 0.6112, 0.2912, 0.6525], ["O", 0.513, 0.1047, 0.7597], ["Ta", 0.1783, 0.5212, 0.1724], ["O", 0.1791, 0.1411, 0.6463], ["Ta", 0.7191, 0.9752, 0.2227], ["O", 0.2189, 0.7496, 0.3584], ["La", 0.1993, 0.8183, 0.9624], ["O", 0.3474, 0.3162, 0.612], ["La", 0.9891, 0.2821, 0.1826], ["Ta", 0.2036, 0.8206, 0.5], ["Ta", 0.6145, 0.6649, 0.6106], ["O", 0.4273, 0.0659, 0.5049], ["O", 0.4936, 0.3451, 0.1138], ["Ta", 0.803, 0.7633, 0.008], ["O", 0.9974, 0.3044, 0.8811], ["N", 0.46, 0.7448, 0.2816], ["Ta", 0.6713, 0.1405, 0.7371], ["Ta", 0.7398, 0.418, 0.6906], ["Ta", 0.4782, 0.3698, 0.712], ["Ta", 0.3705, 0.6498, 0.4003], ["O", 0.7975, 0.9112, 0.0761], ["O", 0.6573, 0.8117, 0.5412], ["O", 0.0642, 0.4661, 0.0476], ["O", 0.0615, 0.1628, 0.3562], ["O", 0.4395, 0.5765, 0.9757], ["N", 0.6771, 0.0471, 0.6039], ["N", 0.8532, 0.4097, 0.5706], ["N", 0.1381, 0.6082, 0.8579], ["O", 0.5786, 0.5044, 0.6893], ["O", 0.8803, 0.7674, 0.869], ["Ta", 0.5093, 0.7648, 0.9072], ["La", 0.4807, 0.9327, 0.6412], ["O", 0.2604, 0.919, 0.6367], ["O", 0.4008, 0.2298, 0.3255], ["Ta", 0.9172, 0.9348, 0.8072], ["O", 0.6026, 0.0501, 0.1384], ["N", 0.3362, 0.548, 0.2613], ["N", 0.5814, 0.5859, 0.1859], ["O", 0.0094, 0.9228, 0.974], ["O", 0.0124, 0.9055, 0.2332], ["O", 0.6805, 0.2005, 0.9068], ["O", 0.1329, 0.9601, 0.4395], ["O", 0.3518, 0.5071, 0.722], ["O", 0.1368, 0.3338, 0.4977], ["O", 0.8808, 0.8759, 0.4121], ["O", 0.3705, 0.7744, 0.5233], ["O", 0.7816, 0.0166, 0.8226], ["O", 0.8846, 0.6728, 0.1151], ["O", 0.2394, 0.646, 0.0778], ["O", 0.9022, 0.3681, 0.3278], ["O", 0.6593, 0.3561, 0.3904], ["La", 0.9532, 0.721, 0.3036], ["Ta", 0.8311, 0.2804, 0.923], ["O", 0.074, 0.5597, 0.2723], ["N", 0.875, 0.8698, 0.6596], ["O", 0.7653, 0.6052, 0.6476], ["N", 0.6546, 0.6936, 0.9701], ["Ta", 0.0985, 0.4383, 0.8863], ["O", 0.0953, 0.1066, 0.1377], ["Ta", 0.3075, 0.5723, 0.8588], ["Ta", 0.9698, 0.0162, 0.1007], ["Ta", 0.2198, 0.4318, 0.5943], ["La", 0.4924, 0.1125, 0.9642], ["N", 0.8631, 0.0732, 0.2353], ["O", 0.347, 0.152, 0.0895], ["O", 0.2713, 0.0059, 0.8713], ["O", 0.0914, 0.857, 0.7796], ["La", 0.6297, 0.4664, 0.0165], ["O", 0.0133, 0.0658, 0.7654], ["O", 0.8976, 0.0737, 0.5008], ["Ta", 0.3642, 0.2799, 0.175], ["Ta", 0.7837, 0.9369, 0.5329], ["O", 0.4861, 0.3359, 0.8638]]}, "run_times": ["r²SCAN and HSE06 on the channel's crystal in our DFT code (8 atoms): 8 s on 16 vCPUs (Intel Xeon).", "melt, quench and vibrations of the glass with PET-MAD, 6 runs (99 atoms): 1,516 to 1,708 s each on 4 vCPUs (AMD EPYC).", "r²SCAN relaxation of the glass in our DFT code, 6 runs (99 atoms): 224 to 492 s each on 16 vCPUs (AMD EPYC, Intel Xeon).", "levels of the glass in our DFT code, once with HSE06 and twice with dielectric-dependent PBE0, 6 runs (99 atoms): 242 to 679 s each on 16 vCPUs (AMD EPYC, Intel Xeon).", "melt and quench of the insulator on the channel with PET-MAD, 10 runs (269 atoms): 747 to 1,552 s each on 16 vCPUs (AMD EPYC, Intel Xeon).", "r²SCAN relaxation of the stack in our DFT code, 10 runs (365 atoms): 240 to 671 s each on 16 vCPUs (AMD EPYC, Intel Xeon)."]}